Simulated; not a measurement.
{"formula": "TlInTe2", "space_group": "I4/mcm", "property": "relaxed structure and ground state", "method": {"name": "r²SCAN0", "program": "dft", "in_general": "The crystal is relaxed with density functional theory in a plane-wave PAW code, using r²SCAN0, a hybrid of r²SCAN with a quarter of exact exchange, with spin. DFT starts from a learned potential's guess (PET-MAD or PET-OMat) where that lies near the starting structure, and from the starting structure too where the guess goes far. A few collinear magnetic orders are tried wherever a moment survives, and the relaxation keeps the starting symmetry unless such an order lowers it. All this is at 0 K, for perfectly ordered crystals, without zero-point energy, spin–orbit coupling, a Hubbard U or long-range dispersion forces. Here r²SCAN relaxes each crystal first and searches its magnetic orders. r²SCAN0 then relaxes it again on a coarser k-mesh, and its energy is corrected to the usual mesh by the change that r²SCAN shows between the two. In HSE06, where we tested it, that leaves an error of about 2 meV per atom in an insulator, and up to 20 in a metal. Where both functionals give a crystal no moments and a gap of over 0.15 eV, and r²SCAN shows that the coarser mesh displaces its structure, that is corrected in the same way.", "caveats": ["Spin–orbit coupling, which is left out, may narrow this gap. In our tests on 202 insulators with thallium, pooled over methods from PBE and r²SCAN to hybrids and G₀W₀, it took 0.15 eV off the gap in the median, and up to 1.0."]}, "structure": {"cell": {"a": 8.635, "c": 7.262}, "sites": [["Tl", "4a", 0, 0, 0.25], ["In", "4b", 0, 0.5, 0.25], ["Te", "8h", 0.1754, 0.6754, 0]], "relaxed_in": "r²SCAN0", "starting_structure": "a measured one from the Crystallography Open Database", "before_relaxation": {"space_group": "I4/mcm", "cell": {"a": 8.478, "c": 7.185}, "sites": [["Tl", "4a", 0, 0, 0.25], ["In", "4b", 0, 0.5, 0.25], ["Te", "8h", 0.18, 0.68, 0]]}}, "values": {"volume_Å3_per_atom": 33.85, "density_g_per_cm3": 7.04, "formation_energy_eV_per_atom": -0.575, "band_gap_eV": 2.04, "least_direct_gap_eV": 2.06, "magnetic_order": "none"}, "measured": ["Measured at an unlisted temperature: a = 8.478 Å and c = 7.185 Å (Banys et al., Materials Letters 9, 269, 1990; COD 1537729). The relaxed volume is 4.8% larger. In the measured cell, the relaxed fractional coordinates put every atom within 0.06 Å of its measured place."], "notes_on_the_results": {"notes": ["Relaxed TlInTe₂: space group I4/mcm, 8 atoms in the primitive cell, 33.85 Å³ per atom, 7.04 g/cm³", "Neighbours: Tl has 2 Tl at 3.63 Å and 8 Te at 3.67 Å. In has 4 Te at 2.81 Å [InTe₄ tetrahedron, angles 99 to 115°]. Te has 2 In at 2.81 Å (81° apart) and 4 Tl at 3.67 Å. The shortest In–In distance is 3.63 Å.", "Formation energy: −0.575 eV per atom, from hcp Tl (space group P6_3/mmc), tetragonal In (space group I4/mmm) and trigonal Te (space group P3_121).", "Magnetism: no moments.", "r²SCAN had relaxed the crystal to 34.09 Å³ per atom.", "Band gap (r²SCAN0): 2.04 eV, indirect, from the zone-boundary point k = (1, 0, 0) to a point near k = (0.5, 0.5, 0.25). The least direct gap is 2.06 eV, at the zone-boundary point k = (1, 0, 0). Spin–orbit coupling, which is left out, may narrow this gap. In our tests on 202 insulators with thallium, pooled over methods from PBE and r²SCAN to hybrids and G₀W₀, it took 0.15 eV off the gap in the median, and up to 1.0. On this structure r²SCAN's gap is 0.99 eV, and its least direct gap is 1.08 eV. Here k is in the reciprocal axes of the conventional cell."]}, "run_times": {"this_calculation": ["r²SCAN single point, 3 runs (8 atoms): from 4 s (3×3×3 k-mesh) to 27 s (32 k-points, spin-polarised) on 4 vCPUs, summing to 37 s.", "r²SCAN relaxation, 2 runs (8 atoms): 29 s (32 k-points, 6 steps) and 59 s (144 k-points, 5 steps) on 4 vCPUs (Intel Xeon).", "r²SCAN0 relaxation (8 atoms, 3×3×3 k-mesh, 4 steps): 3.0 min on 16 vCPUs (Intel Xeon).", "r²SCAN single point with band energies, 4 runs (8 atoms, 32 k-points): from 7 s (bands at 23 k-points) to 11 s (bands at 12 k-points) on 4 vCPUs (AMD EPYC), summing to 35 s.", "r²SCAN0 single point with band energies (8 atoms, 4×4×4 k-mesh, bands at 4 k-points): 52 s on 16 vCPUs (AMD EPYC).", "Together these used 72 vCPU-minutes."]}}